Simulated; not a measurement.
{"formula": "Co2ZnGe2", "space_group": "Pmma", "property": "relaxed structure and formation energy", "method": {"name": "r²SCAN", "program": "dft", "known_error": "On magnetic metals in our tests, it missed measured formation enthalpies by 0.08 eV per atom and volumes by 2% on average. Its competing phases and elements may have used any of our builds. Put on one zero, their energies agreed within 0.13 meV per atom in nine of ten, but about one magnetic run in fifty ended in another state."}, "notes": ["A learned potential took the relaxation's first steps, and DFT finished it. No distortion of lower symmetry was looked for, except any that an order of spins or orbitals brings, so the crystal may be unstable against one.", "The hull is built from a list of measured and predicted phases of these elements, in the same method. Most of those were relaxed by a learned potential and then loosely by DFT, which in a few left the potential's cell as it was.", "In our tests the cohesive energies of 22 transition metals missed by 0.4 eV per atom on average, and a compound carries its elements' errors in proportion.", "The states at the Fermi level are averaged over about 0.1 eV.", "A label such as Co1 counts that element's sites, in the structure's order.", "The formation energy is relative to ferromagnetic fcc Co (lower in r²SCAN than its usual form), hcp Zn and diamond Ge.", "Our list of phases has no other structure of this formula, so none was compared.", "r²SCAN puts the magnetic metals Cr, Fe and Co too low in energy beside many of their compounds, so one that has been made can seem unstable, most of all where that element is among its competing phases. In our tests, the formation energies of CoSb, Co₂P, Zr₂Co, HfCo₂, FeGe, FeSi and Cr₃Si lay about 0.1 to 0.2 eV per atom above measured ones, but those of Pt's alloys with Cr or Fe (CrPt₃, FePt, FePt₃ and Fe₃Pt) lay about as far below.", "r²SCAN can give a metal moments that are too large, or that the real one lacks, and can choose the wrong order."], "values": {"formation_energy_eV_per_atom": -0.024, "energy_above_hull_meV_per_atom": 67, "cohesive_energy_eV_per_atom": 3.76, "band_gap_eV": 0.0, "states_at_fermi_level_per_eV_per_atom": 0.33, "unenhanced_sommerfeld_coefficient_mJ_per_K2_per_mol_of_atoms": 0.79, "density_g_per_cm3": 8.32, "volume_Å3_per_atom": 13.12, "magnetic_order": "antiferromagnetic", "kind_of_order_is_decided_in_this_method": true, "net_moment_μB_per_formula_unit": 0.0, "dimensions_of_bonding": 3, "is_polar": false, "nearest_neighbours_Å": {"Co–Ge": 2.35, "Zn–Zn": 2.5}, "neighbours": {"Co1": "6 Ge (2 at 2.35 and 4 at 2.43 Å) and 4 Co (2 at 2.50 and 2 at 2.65 Å)", "Co2": "5 Ge (1 at 2.43, 2 at 2.50 and 2 at 2.53 Å), 4 Zn at 2.53 Å and 2 Co at 2.65 Å", "Zn": "2 Zn at 2.50 Å, 4 Co at 2.53 Å and 6 Ge (4 at 2.70 and 2 at 2.91 Å)", "Ge1": "5 Co (2 at 2.35, 1 at 2.43 and 2 at 2.53 Å) and 4 Zn at 2.70 Å", "Ge2": "6 Co (4 at 2.43 and 2 at 2.50 Å), 2 Zn at 2.91 Å and 2 Ge at 2.92 Å"}, "lowest_mixture_of_other_formulas": [{"formula": "CoGe", "space_group": "Pnma", "share_of_atoms": 0.727, "formation_energy_eV_per_atom": -0.104, "structure_is_by_analogy": true}, {"formula": "Co2Zn11", "space_group": "I-43m", "share_of_atoms": 0.236, "formation_energy_eV_per_atom": -0.065, "structure_is_from": "the Materials Project"}, {"formula": "Ge", "share_of_atoms": 0.036}], "energy_above_that_mixture_meV_per_atom": 67}, "structure": {"cell": {"a": 5.01, "b": 3.878, "c": 6.751}, "sites": [["Co", "2a", 0, 0, 0], ["Co", "2e", 0.25, 0, 0.3456], ["Zn", "2d", 0, 0.5, 0.5], ["Ge", "2e", 0.25, 0, 0.7062], ["Ge", "2f", 0.25, 0.5, 0.1107]], "relaxed_in": "r²SCAN", "before_relaxation": {"source": "a calculated one, made by putting other elements into a structure from the Materials Project or the Crystallography Open Database and relaxing it with the learned potential PET-OMat", "space_group": "Pmma", "cell": {"a": 5.1, "b": 3.903, "c": 6.774}, "sites": [["Co", "2a", 0, 0, 0], ["Co", "2e", 0.25, 0, 0.342], ["Zn", "2d", 0, 0.5, 0.5], ["Ge", "2e", 0.25, 0, 0.7033], ["Ge", "2f", 0.25, 0.5, 0.1124]]}}, "run_times": {"relaxation_and_ground_state": ["The learned potential PET-OMat, first guess at the structure, which DFT may not use (10 atoms): 12 s on 4 vCPUs (Intel Xeon).", "r²SCAN single point, 15 runs: from 8 s (10 atoms, 240 k-points, light settings) to 63 s (20 atoms, 120 k-points, spin-polarised, light settings) on 4 vCPUs, summing to 7.1 min.", "r²SCAN single point, 2 runs (spin-polarised): 11 s (10 atoms, 700 k-points) and 30 s (20 atoms, 350 k-points) on 16 vCPUs (AMD EPYC).", "r²SCAN relaxation, 4 runs (spin-polarised): from 70 s (10 atoms, 280 k-points, 7 steps) to 2.7 min (10 atoms, 700 k-points, 4 steps) on 4 vCPUs (Intel Xeon), summing to 6.4 min.", "r²SCAN relaxation (20 atoms, 350 k-points, spin-polarised, 4 steps): 25 s on 16 vCPUs (AMD EPYC).", "r²SCAN single point (10 atoms, 240 k-points, spin-polarised, light settings): 4.2 min on 16 vCPUs (Intel Xeon).", "r²SCAN single point (10 atoms, 240 k-points, spin-polarised, light settings): 77 s on 4 vCPUs (Intel Xeon 6975P-C).", "r²SCAN single point with band energies (20 atoms, 350 k-points, bands at 170 k-points, spin-polarised): 55 s on 16 vCPUs (AMD EPYC).", "Together these used 2.6 vCPU-hours."]}}